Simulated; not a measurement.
{"formula": "BaMgNiF6", "space_group": "P-31c", "property": "surface energy and band edges", "of": {"face": "(1 0 -1 0)", "termination": "Ni (out of MgNi), with half a plane of F at 0.21 Å, half a plane of F at 1.33 Å, Mg (out of MgNi) at 1.53 Å and Ba2F4 at 3.06 Å beneath it as cut"}, "method": {"name": "r²SCAN+U (U = 2.4 eV on Ni) on a slab, with HSE06 for the band edges that are marked so", "program": "dft", "known_error": "Magnets with a gap are untested, and on ten faces of other crystals ionisation energies were on average 0.8 eV too low in r²SCAN and 0.4 eV off in HSE06, and up to 1.7 and 1.1 too low. No slab in those tests had a U."}, "notes": ["The slab was started in the crystal's magnetic order, and no other was tried at the face.", "The band edges are the crystal's own, and leave out the face's states in the gap.", "The moments are sizes, for each element's outermost atoms, however deep those lie. Each is within a sphere whose radius is about 0.4 of its atom's shortest bond, so a change in that bond at the face changes the value by that alone.", "The cut isn't flat, but goes round some atoms.", "The cut breaks 6.8 Ba–F (2.61 Å) and 6.8 Ni–F (2.01 Å) bonds per nm², for the two new faces together.", "With a U, the d or f electrons at a face may have several states, and no other was sought.", "The slab is bare and stoichiometric. A learned potential (PET-OMat) chose its cut and starting positions, from which r²SCAN+U relaxed it, with its middle held. A reconstruction may have been missed.", "The remaining notes are on the crystal's structure and ground state.", "In our tests on five chlorides and bromides, the gap in r²SCAN with a U was up to 1.5 eV too narrow. We have tested no fluoride, whose gap may be several eV too narrow.", "r²SCAN+U can choose the wrong magnetic order, or give one to a crystal that really has none."], "caution": "The crystal's structure or ground state is in some doubt; see the notes after the results.", "structure": {"cell": {"a": 5.296, "c": 11.162}, "sites": [["Ba", "2b", 0, 0, 0], ["Mg", "2c", "1/3", "2/3", 0.25], ["Ni", "2d", "2/3", "1/3", 0.25], ["F", "12i", 0.0032, 0.3791, 0.1502]], "relaxed_in": "r²SCAN+U (U = 2.4 eV on Ni)", "starting_structure": "a calculated one from the Alexandria database", "slab": {"atoms": 90, "thickness_A": 22.9, "surface_cell": {"a": 5.3, "b": 11.16, "gamma": 90.0}}}, "values": {"surface_energy_J_per_m2": 0.73, "ionisation_energy_eV": 7.16, "electron_affinity_eV": 1.68, "ionisation_energy_hse06_eV": 7.67, "electron_affinity_hse06_eV": 1.1, "gap_at_face_eV": 3.85, "empty_surface_states_below_conduction_bottom_eV": 1.63, "tensile_surface_stress_averaged_over_directions_N_per_m": 0.3, "outer_atoms_move_out_from_slab_middle_A": {"Ni": -0.29}, "moment_within_spheres_of_topmost_atoms_μB": {"Ni": 1.66}, "their_moment_within_spheres_in_the_crystal_μB": {"Ni": 1.75}}, "ground_state": {"method": "r²SCAN+U", "program": "dft", "energy_above_hull_meV_per_atom": 28, "magnetic_order": "ferromagnetic", "kind_of_order_is_decided_in_this_method": false}, "notes_on_the_results": {"notes": ["Another cut of this face gives 0.71 J/m².", "The remaining notes are on the crystal's structure and ground state.", "The magnetic order is undecided, since the lowest states are too close to rank with confidence."]}, "run_times": {"this_property": ["The learned potential PET-OMat, first guess at the structure, which DFT may not use (18 atoms): 12 s on 4 vCPUs (AMD EPYC).", "The learned potential PET-OMat, screening and relaxations of candidate slabs, 4 runs: from 50 s (at most 96 atoms, 1 face) to 5.2 min (at most 96 atoms, 12 faces) on 16 vCPUs, summing to 11 min.", "r²SCAN+U relaxation in a fixed cell, 10 runs (8 k-points, spin-polarised, cell with vacuum): from 43 s (54 atoms, 5 steps) to 6.5 min (90 atoms, 5 steps) on 16 vCPUs, summing to 26 min.", "r²SCAN+U single point, 17 runs (spin-polarised, cell with vacuum): from 24 s (54 atoms, 8 k-points) to 4.0 min (90 atoms, 8 k-points) on 16 vCPUs, summing to 27 min.", "r²SCAN+U single point, 3 runs (18 atoms, spin-polarised): from 27 s (48 k-points) to 73 s (56 k-points) on 4 vCPUs (Intel Xeon), summing to 2.6 min.", "r²SCAN+U single point with band energies, 5 runs (90 atoms, 8 k-points, bands at 22 k-points, spin-polarised, cell with vacuum): 2.5 to 6.6 min each on 16 vCPUs, summing to 21 min.", "r²SCAN+U single point with band energies (18 atoms, 32 k-points, bands at 1 k-point, spin-polarised): 11 s on 4 vCPUs (Intel Xeon).", "HSE06 single point with band energies (18 atoms, 32 k-points, bands at 2 k-points, spin-polarised): 63 s on 16 vCPUs (AMD EPYC).", "HSE06 single point, 5 runs (54 atoms, spin-polarised, cell with vacuum): from 3.0 min (3 k-points) to 6.9 min (6 k-points) on 16 vCPUs, summing to 23 min.", "Together these used 29 vCPU-hours.", "These runs were for 5 cuts of its faces together."]}}